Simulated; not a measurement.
{"property": "formation energy and charge levels of a defect in a 2D semiconductor or insulator", "host": "monolayer MoS₂ (2H) under 2% biaxial compression", "formula": "MoS2", "defect": "I on a site of S", "symbol": "I_S", "series": ["Atoms on a site of S, in monolayer MoS₂ under 2% biaxial compression, with what is put in changing", "I_S in monolayer MoS₂, with the biaxial strain changing"], "method": "Plane-wave PAW DFT in our DFT code, on a free-standing monolayer that repeats only in its plane, with no symmetry and no vibrations. r²SCAN+rVV10 made 66 rough relaxations in a cell of 48 sites at one k-point, from different sites, remade bonds, random moves and net spins, and from the lowest neutral shapes among 120 relaxations in a learned potential. The search had no starts from the learned potential PET-MAD. In 3,051 other cases its starts gave a neutral form over 0.1 eV (4% of a typical gap) below the other first starts' in 1.0%, and such a form of another defect in 2.4%. That test covered only neutral states. r²SCAN+rVV10 relaxed the lowest few at each charge in the main cell of 108 sites at Γ, and HSE06, which has no dispersion here, relaxed the lowest few of those, and each charge's shape at the next. r²SCAN+rVV10 also tried HSE06's lowest. rev-vdW-DF2 relaxed only r²SCAN+rVV10's lowest, or failing that HSE06's. Each of these three functionals has its own lattice, which is strained and held. Forces were brought under 0.025 eV/Å. The charges from −2 to +2 were tried. The screened hybrid is a single point on HSE06's structure. It is r²SCAN with a share of exact exchange that follows the sheet's calculated screening, from 6% at short range to 100% at long range. Spin–orbit coupling is only in the values that name it, which are single points with any moment along the normal. Each listed charge's lowest state in the main cell was tested by our DFT code's search for lower electronic states. A charged cell is corrected to a lone defect by our own form of the dielectric-slab correction (after Komsa and others, Phys. Rev. X 4, 031044), with r²SCAN+rVV10's static polarisabilities and the far atoms' potentials.", "lab_check_and_known_error": "This kind missed its lab check for levels, sites and ionisation energies, and passed it for the type of doping. The levels were measured by tunnelling in Mo and W dichalcogenides on substrates, while these sheets are free, and are themselves uncertain by 0.1 to 0.35 eV. With spin–orbit shifts added, HSE06's one-electron levels missed 21 measured depths by 0.30 eV on average (14% of the gap, against a mark of 10%), mostly by being shallower, and ordered 87% of clearly different pairs rightly. Its charge transition levels missed 12 by 0.29 eV (15%), the screened hybrid's by 0.27 (14%), and both ordered only 55% rightly. HSE06 had the measured type of doping in 24 of 26 cases, and the site, shape or spin in 10 of 14, some of them measured on thicker crystals, and two hosts' ionisation energies missed by 3% on average. Before doubtful measurements were set aside those were 25 of 29, 10 of 15 and, for three hosts, 6%. No formation energy was checked against a measurement. In r²SCAN+rVV10, and mostly in Mo and W dichalcogenides, a cell about twice as large moved formation energies and levels by 0.02 eV on average (under 1% of the mean energy or gap), though a shallow carrier's can move by 0.2. In that functional VASP repeated 49 formation energies to 0.02 eV on average (0.7% of their mean size), and 99 levels to under 0.01 eV (0.3% of the gap). In 59 cases from across this kind, a search with three times the starts found an HSE06 state that was over 0.1 eV lower (4% of a typical gap) at 10 of 195 charges, by up to 0.85 eV, though at none in a Mo or W dichalcogenide.", "definitions": "A defect counts as named while its guests stay near their sites and no other atom leaves its own by most of a bond. Other defects of the same atoms, such as swaps, weren't searched in full. Charge transition levels are thermodynamic, between the lowest shapes and spins found at each charge, and include the weakly screened energy of charging a sheet in vacuum. Of the band gaps, only the screened hybrid's and G₀W₀'s have that energy too, so a level just beyond another method's edge (a negative depth) can be inside a free sheet's gap. The screened hybrid's depths can be a few tenths of an eV too large, as its gap is mostly wider than G₀W₀'s and lacks spin–orbit coupling. A substrate or a dielectric would narrow the gap, and make donors and acceptors shallower. A carrier spreads over the cell if its mean weight on the outer half of the atoms is over 60% of that on all. A charge that is only such a carrier isn't counted, and a method that doesn't hold a charge has no value for its levels. A defect that is positive at mid-gap acts as a donor, and one that is negative as an acceptor, while a neutral one may still be a deep trap. There two charges are given where a level lies within 0.1 eV, and a neutral defect's spread carrier counts as given up. The screening length is 2π times the in-plane polarisability. One-electron levels are Kohn–Sham eigenvalues above that method's valence band, aligned by the far atoms with no charge correction. They're among the ten bands on either side of the last filled one, less those that spread over the cell. Without spin or spin–orbit coupling each holds two electrons. HSE06's solid reservoirs have r²SCAN+rVV10's cells, which are scaled to its own minimum unless they hold layers, chains or molecules. In a limit that is rich in one of the host's elements, the monolayer sets the other's, and no further compound is considered. A method in which the monolayer is unstable against its elements has no such limits. Heights count from the bent sheet, and nearest atoms are in Å from the defect's middle, with z along the normal. Moments are Hirshfeld's. A small v is a vacancy.", "notes": ["At the charge +2, r²SCAN+rVV10 didn't hold a further hole at the defect.", "At the charge -2 an atom drifted away from the sheet in at least one method, so the levels and the stable charges leave it out."], "host_values": {"lattice_constants_Å": {"HSE06": [3.087], "r²SCAN+rVV10": [3.109], "rev-vdW-DF2": [3.107]}, "bonds_in_HSE06_Å": {"Mo–S": [2.37]}, "band_gap_eV": {"HSE06": 2.5, "screened hybrid": 3.01, "r²SCAN+rVV10": 2.03, "rev-vdW-DF2": 1.81, "r²SCAN+rVV10 with spin–orbit coupling": 1.92}, "valence_band_from_the_vacuum_eV": {"HSE06": -6.28, "screened hybrid": -6.58, "r²SCAN+rVV10": -6.1, "rev-vdW-DF2": -6.07, "r²SCAN+rVV10 with spin–orbit coupling": -6.03}, "static_screening_length_in_r²SCAN+rVV10_Å": 41.1, "formation_energy_eV_per_formula_unit": {"HSE06": -2.88, "r²SCAN+rVV10": -2.73, "rev-vdW-DF2": -2.64}}, "formation_energy_when_neutral_eV": {"from solid I (Cmce) and α-S": {"HSE06": 2.52, "r²SCAN+rVV10": 2.52, "rev-vdW-DF2": 2.49}, "on the two limits": "They are lower bounds, since a guest's own compounds with the host's elements may form first, which can raise them by several eV.", "Mo-rich, with I from solid I (Cmce)": {"HSE06": 1.08, "r²SCAN+rVV10": 1.16, "rev-vdW-DF2": 1.18}, "S-rich, with I from solid I (Cmce)": {"HSE06": 2.52, "r²SCAN+rVV10": 2.52, "rev-vdW-DF2": 2.49}}, "charge_with_the_Fermi_level_at_mid_gap": {"HSE06": "+1 or 0", "screened hybrid": "+1 or 0", "r²SCAN+rVV10": "+1 or 0", "rev-vdW-DF2": "+1"}, "charges_stable_within_the_gap": {"HSE06": [1, 0, -1], "screened hybrid": [1, 0, -1]}, "charge_transition_levels": [{"transition": "(+1/0)", "from_the_vacuum_eV": {"HSE06": -4.98, "screened hybrid": -5.01, "r²SCAN+rVV10": -5.02, "rev-vdW-DF2": -5.06, "r²SCAN+rVV10 with spin–orbit coupling": -5.03}, "above_the_valence_band_eV": {"HSE06": 1.31, "screened hybrid": 1.56, "r²SCAN+rVV10": 1.08, "rev-vdW-DF2": 1.01, "r²SCAN+rVV10 with spin–orbit coupling": 1.0}, "below_the_conduction_band_eV": {"HSE06": 1.19, "screened hybrid": 1.45, "r²SCAN+rVV10": 0.95, "rev-vdW-DF2": 0.8, "r²SCAN+rVV10 with spin–orbit coupling": 0.92}}, {"transition": "(0/-1)", "from_the_vacuum_eV": {"HSE06": -4.08, "screened hybrid": -4.14, "r²SCAN+rVV10": -4.13, "rev-vdW-DF2": -4.19, "r²SCAN+rVV10 with spin–orbit coupling": -4.13}, "above_the_valence_band_eV": {"HSE06": 2.2, "screened hybrid": 2.44, "r²SCAN+rVV10": 1.97, "rev-vdW-DF2": 1.88, "r²SCAN+rVV10 with spin–orbit coupling": 1.9}, "below_the_conduction_band_eV": {"HSE06": 0.3, "screened hybrid": 0.58, "r²SCAN+rVV10": 0.05, "rev-vdW-DF2": -0.07, "r²SCAN+rVV10 with spin–orbit coupling": 0.03}}], "agreement_of_the_methods": "HSE06, r²SCAN+rVV10 and rev-vdW-DF2 agree on the sign of the formation energy from the elements, and span 0.03 eV, or 1% of the largest. HSE06, screened hybrid, r²SCAN+rVV10 and rev-vdW-DF2 agree on its charge at mid-gap, though a level lies close to there. From the vacuum, the 4 functionals' (+1/0) levels span 0.08 eV, or 3% of HSE06's gap. From the vacuum, the 4 functionals' (0/-1) levels span 0.11 eV, or 4% of HSE06's gap.", "states": [{"charge": 1, "method": "HSE06", "net_spin_μB": 0, "structure": "One I lies 0.53 Å outwards from a site of S, with 3 Mo at 2.74 Å.", "Bader_charges_e": ["I -0.10"], "one_electron_levels_in_the_gap_eV": {"HSE06": ["2.06 (×2): empty, 56% on Mo, 31% on S, 13% on I", "2.33: empty, 51% on Mo, 43% on S, 5% on I"], "r²SCAN+rVV10 with spin–orbit coupling": ["1.47 (×2): empty", "1.50 (×2): empty", "1.77 (×2): empty"]}, "charge_correction_eV": 0.84, "nearest_atoms": ["I 0.00 0.00 2.20", "Mo 0.00 -1.82 0.15", "Mo -1.58 0.91 0.15", "Mo 1.58 0.91 0.15", "S 0.00 0.00 -1.35", "S 1.59 -2.75 1.66", "S 3.17 0.00 1.66", "S -1.58 2.75 1.66", "S 1.58 2.75 1.66", "S -3.17 0.00 1.66", "S -1.59 -2.75 1.66"]}, {"charge": 0, "method": "HSE06", "net_spin_μB": 1, "structure": "One I lies 0.70 Å outwards and 0.10 Å sideways from a site of S, with 3 Mo at 2.80 (×2) and 3.04 Å.", "largest_moments_μB": ["Mo 0.60", "I 0.12", "Mo 0.10", "Mo 0.10", "Mo -0.05", "Mo -0.05"], "Bader_charges_e": ["I -0.20"], "one_electron_levels_in_the_gap_eV": {"HSE06": ["1.13: up, filled, 57% on Mo, 27% on S, 16% on I", "2.19: up, empty, 57% on Mo, 32% on S, 11% on I", "2.27: down, empty, 55% on Mo, 35% on S, 10% on I", "2.32: down, empty, 55% on Mo, 39% on S, 6% on I"], "r²SCAN+rVV10 with spin–orbit coupling": ["1.19: filled", "1.62: empty", "1.70: empty", "1.78: empty"]}, "nearest_atoms": ["I 0.00 0.00 2.35", "Mo -1.48 0.94 0.16", "Mo 0.08 -1.76 0.16", "Mo 1.68 0.97 0.02", "S 0.07 0.04 -1.38", "S 3.21 0.07 1.60", "S 1.67 2.75 1.60", "S -3.08 0.05 1.66", "S -1.50 -2.69 1.66", "S -1.48 2.79 1.65", "S 1.68 -2.68 1.65"]}, {"charge": -1, "method": "HSE06", "net_spin_μB": 2, "structure": "One I lies 1.00 Å outwards and 0.16 Å sideways from a site of S, with 3 Mo at 2.92 and 3.24 (×2) Å.", "largest_moments_μB": ["Mo 0.70", "Mo 0.70", "I 0.22", "Mo 0.21", "Mo -0.08", "Mo -0.06", "Mo -0.06"], "Bader_charges_e": ["I -0.31"], "one_electron_levels_in_the_gap_eV": {"HSE06": ["1.11: up, filled, 61% on Mo, 27% on S, 12% on I", "1.18: up, filled, 56% on Mo, 26% on S, 19% on I", "2.41: down, empty, 55% on Mo, 38% on S, 6% on I"], "r²SCAN+rVV10 with spin–orbit coupling": ["1.20: filled", "1.24: filled", "1.86: empty"]}, "charge_correction_eV": 0.8, "nearest_atoms": ["I 0.00 0.00 2.61", "Mo 0.00 -1.62 0.18", "Mo -1.58 1.08 -0.01", "Mo 1.58 1.08 0.00", "S 0.00 0.13 -1.44", "S -1.55 2.84 1.58", "S 1.55 2.84 1.58", "S 3.11 0.19 1.59", "S -3.11 0.19 1.59", "S 1.59 -2.56 1.65", "S -1.59 -2.56 1.65"], "next_states_found": [{"higher_by_eV": {"HSE06": 0.05}, "net_spin_μB": 0, "structure": "One I lies 1.08 Å outwards and 0.21 Å sideways from a site of S, with 3 Mo at 2.95 and 3.33 (×2) Å. Its moments are opposed (a broken-symmetry state), so this isn't a true gap between multiplets."}, {"higher_by_eV": {"HSE06": 0.18}, "net_spin_μB": 0, "structure": "One I lies 0.93 Å outwards and 0.23 Å sideways from a site of S, with 3 Mo at 2.88 (×2) and 3.38 Å."}]}], "run_times": ["r²SCAN+rVV10 single point in our DFT code (48 atoms): 12 s on 4 vCPUs (AMD EPYC).", "r²SCAN+rVV10 rough relaxations of the search, up to eight in turn, in our DFT code, 19 runs (48 atoms): 31 to 6,286 s each on 4 vCPUs (AMD EPYC 9755).", "relaxations with a learned potential, and not DFT (48 atoms): 6 s on one shared H100.", "r²SCAN+rVV10 single point in our DFT code, 5 runs (108 atoms): 25 to 138 s each on 16 vCPUs (AMD EPYC, AMD EPYC 9755).", "r²SCAN+rVV10 relaxation in our DFT code, 7 runs (108 atoms): 72 to 3,334 s each on 16 vCPUs (AMD EPYC 9755).", "HSE06 single point in our DFT code (108 atoms): 11 s on one H200.", "HSE06 relaxation in our DFT code, 9 runs (108 atoms): 11 to 47 s each on one H100.", "HSE06 search for a lower electronic state in our DFT code, 3 runs (108 atoms): 29 to 37 s each on one H100.", "r²SCAN+rVV10 search for a lower electronic state in our DFT code, 4 runs (108 atoms): 300 to 497 s each on 16 vCPUs (AMD EPYC 9755).", "screened hybrid single point in our DFT code (108 atoms): 22 s on one H200.", "screened hybrid single point with a search for a lower electronic state in our DFT code, 3 runs (108 atoms): 32 to 136 s each on one H100.", "rev-vdW-DF2 single point in our DFT code (108 atoms): 20 s on 16 vCPUs (AMD EPYC).", "rev-vdW-DF2 relaxation with a search for a lower electronic state in our DFT code, 3 runs (108 atoms): 114 to 424 s each on 16 vCPUs (AMD EPYC 9755).", "r²SCAN+rVV10 spin–orbit single point in our DFT code (108 atoms): 13 s on one H200.", "r²SCAN+rVV10 spin–orbit single point with a search for a lower electronic state in our DFT code, 3 runs (108 atoms): 17 to 30 s each on one H100."]}